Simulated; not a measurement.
{"material": "amorphous SiO₂/largely crystalline HfO₂ with an oxide layer of In", "family": "dipole layers between amorphous silica and largely crystalline hafnia", "design": {"dopant": "In", "codopant": null, "share": 50}, "added_cations_1e14_per_cm2": {"In": 7.26}, "method": "Learned potentials made this structure. NEP89 quenched the two films, and PET-MAD relaxed them, and then, with every mass set to 25 u, melted the middle of the stack at 5000 K, held it at 3200 K for 4.5 ps, cooled it to 1400 K in 9 ps and then to 100 K, and relaxed it. r²SCAN at 500 eV (PAW, Γ point, dipole correction) then relaxed it for up to 12 steps, towards 0.12 eV/Å. Atoms tagged 0 stayed where the potentials put them, and those tagged 2 moved as one body. The undoped stacks' and crystalline oxides' values were calculated beforehand in the DFT code, with the same PAW files. A threshold shift is the vacuum step of a blank, which is the same stack with a layer of HfO₂, less this stack's.", "check_against_measurements": "This method missed its check: for six elements, differences between mean shifts were 0.32 V off, where 0.25 was allowed and predicting no change gives 0.44. That supports a large change's direction, and not its size. The other quantities are unchecked. No measured shift was compared for In.", "limits": "There is no silicon channel, gate metal or fixed charge, and the layer was put at the interface by hand. The potentials have no explicit long-range electrostatics. PET-MAD's energies favour large dipoles more than r²SCAN's do, so it probably exaggerates differences between layers. The slab's free faces can set its gap. The melt's height is fixed by an assumed volume for each oxide, which the added thickness mostly repeats.", "note": "This is one small glass. Its step scatters from glass to glass by 0.6 to 1.2 V, depending on the layer, so only the mean of many is a prediction. A state's shares are as the DFT code divides it among the atoms, and another division would give other shares.", "zero_of_the_shifts": "The blank only adds HfO₂ to HfO₂, which should shift nothing, yet its vacuum step lies 0.26 ± 0.05 V from that of the stack with no layer, for an unknown cause. So the zero of these shifts is unsure by about that much, and those from the blank were mostly more negative than the measured ones. This layer's mean shift is negative from the blank and positive from the stack with no layer, so the calculation doesn't show which way it moves a threshold.", "threshold_shift_of_all_cells_V": {"mean": -0.026, "standard_error": 0.066, "cells": 124, "mean_from_the_stack_with_no_layer": 0.25}, "r2SCAN": {"vacuum_step_hafnia_less_silica_eV": -0.882, "slab_gap_eV": 2.731, "highest_filled_state_shares": {"O": 0.95, "Si": 0.0, "Hf": 0.04, "In": 0.0}, "lowest_empty_state_shares": {"O": 0.56, "Si": 0.03, "Hf": 0.06, "In": 0.35}, "threshold_shift_V": -0.116, "largest_force_left_eV_per_angstrom": 2.129, "dopants": {"In": {"effective_coordination_number": 4.8, "oxygen_bond_angstrom": 2.137, "share_of_its_oxygens_on_Si": 0.22, "share_of_its_oxygens_on_Hf": 0.81}}, "Si_O_Si_bridges": 43, "oxygens_on_one_Si": 10, "O_O_bonds": 0}, "structure_from_the_learned_potentials": {"cell_angstrom": [10.5, 10.5, 29.0], "elements": "O O Si Si Si Si O Si O O O Si O O O O O O O O Si Si Si Si O O O O O O O Si O O O O O O Si O Si O O O Si Si Si Si O O Si Si Si O O O Si O O O O O O Si Si Si O O O O O O Hf O O O Hf O Hf O O Hf Hf O Hf O O O O Hf O Hf Hf O O O O O O O O O O O O O O O O Hf O O Hf Hf O Hf O O O O Hf Hf Hf O Hf Hf Hf Hf O O O O O O Hf O O O O Hf Hf O O Hf In O O O In O O O O In In O O In O In O In In O", "tags": "01000011111001110101001001000010001001101101101111101111101100010011000011211122222122212221112211222121211111121222211212121221121122211211212111111111111111111111", "positions_angstrom": [[1.488, 1.186, 6.943], [3.687, 1.257, 10.155], [5.208, 3.607, 6.287], [2.001, 6.512, 8.508], [0.108, 1.765, 7.637], [2.524, 10.424, 6.717], [0.379, 4.024, 11.015], [8.098, 1.257, 11.774], [4.116, 1.752, 12.722], [2.654, 10.11, 12.104], [6.972, 2.386, 12.119], [10.142, 4.735, 7.937], [2.964, 9.984, 8.236], [9.418, 9.021, 10.706], [4.672, 9.354, 9.91], [8.039, 0.323, 13.098], [0.076, 7.246, 5.143], [8.344, 8.198, 13.024], [6.92, 10.474, 6.155], [5.58, 9.722, 12.38], [5.449, 0.636, 6.489], [6.545, 5.991, 6.428], [2.873, 5.302, 13.731], [3.738, 6.014, 6.152], [5.057, 3.62, 7.903], [6.557, 3.976, 10.114], [7.717, 6.801, 5.672], [5.443, 2.107, 5.81], [2.614, 6.814, 5.319], [1.752, 9.341, 5.785], [2.444, 6.928, 10.01], [5.653, 4.68, 8.966], [9.348, 0.839, 7.128], [1.266, 7.563, 7.511], [6.924, 8.35, 10.549], [9.539, 5.99, 7.116], [3.376, 6.123, 7.737], [4.642, 7.374, 11.582], [9.606, 5.005, 10.824], [9.103, 8.836, 6.258], [5.443, 8.722, 11.149], [0.289, 1.867, 9.265], [10.342, 3.314, 7.157], [9.582, 1.814, 11.588], [6.927, 3.99, 11.702], [9.23, 7.217, 6.072], [3.065, 1.118, 11.671], [8.059, 9.486, 14.036], [4.498, 5.323, 9.91], [9.18, 4.731, 9.267], [0.377, 2.41, 10.817], [4.172, 0.146, 9.114], [3.662, 6.265, 10.902], [8.452, 4.5, 11.81], [9.86, 6.541, 11.316], [0.394, 8.318, 13.012], [9.662, 8.018, 11.972], [7.96, 9.428, 8.352], [1.692, 1.974, 11.605], [7.65, 0.432, 10.46], [6.523, 4.466, 5.861], [3.907, 4.44, 5.724], [3.986, 0.092, 5.969], [7.996, 9.419, 9.969], [1.427, 7.761, 5.895], [8.323, 10.082, 6.926], [6.076, 4.909, 12.711], [3.019, 5.43, 12.133], [5.176, 6.732, 5.961], [1.083, 5.178, 8.548], [6.45, 5.825, 8.079], [5.37, 0.556, 8.108], [7.475, 4.467, 19.643], [2.329, 10.45, 20.025], [7.523, 4.123, 22.035], [8.704, 6.302, 15.007], [6.59, 2.508, 16.78], [9.337, 5.079, 20.228], [7.524, 7.904, 23.413], [0.528, 6.658, 21.832], [4.024, 4.129, 22.044], [5.774, 5.24, 22.318], [4.022, 7.907, 23.419], [9.429, 7.92, 19.847], [5.774, 10.496, 22.326], [0.524, 4.128, 22.044], [9.273, 1.358, 23.806], [6.244, 4.597, 15.968], [2.272, 1.363, 23.814], [4.023, 2.659, 23.438], [5.774, 1.36, 23.804], [0.263, 6.563, 19.636], [7.382, 7.956, 19.85], [2.198, 5.298, 20.139], [2.274, 9.055, 23.85], [2.273, 3.808, 23.857], [1.434, 5.695, 14.286], [6.141, 7.228, 16.131], [9.27, 3.804, 23.855], [0.526, 9.382, 22.034], [4.016, 1.41, 21.851], [3.739, 9.655, 17.65], [2.272, 6.613, 23.797], [6.833, 2.659, 19.103], [7.522, 1.406, 21.849], [5.784, 0.71, 17.704], [3.879, 5.338, 18.005], [2.02, 3.769, 16.845], [5.73, 5.188, 20.259], [5.457, 0.661, 13.766], [10.484, 5.872, 17.694], [4.012, 6.658, 21.833], [7.52, 0.74, 19.176], [0.525, 7.905, 23.418], [5.776, 9.051, 23.846], [2.274, 0.001, 22.331], [7.524, 9.378, 22.027], [0.563, 0.074, 17.721], [5.893, 0.091, 20.252], [4.022, 9.382, 22.034], [1.896, 9.052, 17.574], [0.523, 2.658, 23.438], [2.638, 3.835, 18.766], [9.275, 6.608, 23.786], [10.362, 3.902, 17.31], [9.274, 5.239, 22.318], [2.273, 5.245, 22.322], [4.202, 0.411, 19.266], [7.52, 9.283, 18.369], [5.777, 3.805, 23.856], [3.627, 2.256, 19.16], [4.497, 2.805, 16.575], [5.772, 6.611, 23.784], [0.525, 1.41, 21.851], [7.523, 2.656, 23.434], [5.37, 8.106, 19.416], [9.224, 0.358, 20.16], [9.272, 9.049, 23.844], [4.09, 6.133, 14.545], [9.943, 0.754, 16.151], [9.275, 10.495, 22.327], [7.442, 6.334, 18.74], [7.522, 6.652, 21.83], [4.249, 4.742, 16.144], [7.813, 6.013, 16.79], [0.67, 2.991, 18.924], [6.558, 1.795, 15.007], [1.495, 8.436, 15.697], [0.085, 7.107, 14.781], [1.228, 0.805, 15.051], [3.272, 3.854, 14.419], [1.916, 7.65, 18.923], [6.631, 9.522, 14.812], [4.011, 6.647, 19.672], [0.589, 1.048, 19.695], [8.291, 4.067, 17.615], [8.34, 1.27, 17.328], [2.851, 2.045, 15.381], [9.261, 9.657, 15.111], [6.311, 6.226, 14.236], [10.058, 2.696, 15.819], [5.925, 9.208, 16.883], [1.995, 9.691, 13.96], [3.888, 0.17, 14.898]]}, "structure_after_r2SCAN": {"cell_angstrom": [10.5, 10.5, 29.0], "elements": "O O Si Si Si Si O Si O O O Si O O O O O O O O Si Si Si Si O O O O O O O Si O O O O O O Si O Si O O O Si Si Si Si O O Si Si Si O O O Si O O O O O O Si Si Si O O O O O O Hf O O O Hf O Hf O O Hf Hf O Hf O O O O Hf O Hf Hf O O O O O O O O O O O O O O O O Hf O O Hf Hf O Hf O O O O Hf Hf Hf O Hf Hf Hf Hf O O O O O O Hf O O O O Hf Hf O O Hf In O O O In O O O O In In O O In O In O In In O", "tags": "01000011111001110101001001000010001001101101101111101111101100010011000011211122222122212221112211222121211111121222211212121221121122211211212111111111111111111111", "positions_angstrom": [[1.488, 1.186, 6.943], [3.807, 1.048, 10.406], [5.208, 3.607, 6.287], [2.001, 6.512, 8.508], [0.108, 1.765, 7.637], [2.524, 10.424, 6.717], [0.382, 3.795, 11.019], [8.043, 1.12, 11.841], [3.707, 1.255, 13.16], [2.693, 9.674, 12.144], [6.997, 2.336, 12.095], [10.142, 4.735, 7.937], [2.964, 9.984, 8.236], [9.524, 8.872, 10.544], [4.699, 9.196, 9.655], [8.062, 0.068, 13.1], [0.076, 7.246, 5.143], [8.354, 7.878, 12.625], [6.92, 10.474, 6.155], [5.659, 9.756, 11.997], [5.449, 0.636, 6.489], [6.545, 5.991, 6.428], [2.599, 5.27, 13.557], [3.738, 6.014, 6.152], [5.057, 3.62, 7.903], [6.575, 3.966, 10.092], [7.717, 6.801, 5.672], [5.443, 2.107, 5.81], [2.614, 6.814, 5.319], [1.752, 9.341, 5.785], [2.481, 7.0, 9.968], [5.653, 4.68, 8.966], [9.348, 0.839, 7.128], [1.266, 7.563, 7.511], [6.976, 8.191, 10.387], [9.539, 5.99, 7.116], [3.376, 6.123, 7.737], [4.724, 7.311, 11.522], [9.653, 4.823, 10.783], [9.103, 8.836, 6.258], [5.486, 8.618, 10.894], [0.254, 1.742, 9.262], [10.342, 3.314, 7.157], [9.542, 1.651, 11.646], [6.948, 3.934, 11.684], [9.23, 7.217, 6.072], [2.924, 0.712, 11.778], [7.985, 9.058, 13.706], [4.472, 5.285, 9.884], [9.188, 4.576, 9.241], [0.319, 2.188, 10.832], [4.172, 0.146, 9.114], [3.647, 6.252, 10.852], [8.472, 4.481, 11.811], [10.042, 6.366, 11.058], [0.36, 8.058, 12.916], [9.779, 7.799, 11.746], [7.96, 9.428, 8.352], [1.594, 1.596, 11.59], [7.683, 0.288, 10.505], [6.523, 4.466, 5.861], [3.907, 4.44, 5.724], [3.986, 0.092, 5.969], [8.059, 9.32, 9.936], [1.427, 7.761, 5.895], [8.323, 10.082, 6.926], [6.034, 4.864, 12.638], [2.869, 5.418, 11.969], [5.176, 6.732, 5.961], [1.083, 5.178, 8.548], [6.45, 5.825, 8.079], [5.37, 0.556, 8.108], [7.046, 3.658, 19.28], [1.857, 9.636, 19.608], [7.104, 3.1, 21.616], [8.252, 6.212, 14.706], [6.158, 1.926, 16.582], [8.958, 4.161, 19.821], [7.104, 6.881, 22.995], [0.109, 5.634, 21.413], [3.604, 3.106, 21.625], [5.355, 4.217, 21.899], [3.602, 6.884, 23.0], [9.029, 7.085, 19.564], [5.354, 9.473, 21.907], [0.104, 3.105, 21.625], [8.854, 0.335, 23.387], [6.185, 3.881, 15.706], [1.853, 0.34, 23.395], [3.604, 1.636, 23.019], [5.354, 0.337, 23.385], [-0.207, 5.718, 19.266], [6.947, 7.174, 19.483], [1.857, 4.358, 19.625], [1.854, 8.032, 23.432], [1.854, 2.785, 23.438], [1.037, 5.377, 13.935], [5.735, 6.498, 15.834], [8.85, 2.78, 23.437], [0.107, 8.359, 21.615], [3.596, 0.387, 21.432], [3.453, 8.699, 17.687], [1.853, 5.59, 23.378], [6.418, 1.813, 18.767], [7.103, 0.382, 21.43], [5.286, 0.04, 17.369], [3.464, 4.927, 17.442], [1.368, 3.149, 16.32], [5.242, 4.21, 19.827], [5.042, -0.068, 13.785], [9.837, 5.187, 17.236], [3.592, 5.635, 21.414], [7.132, -0.113, 18.728], [0.106, 6.882, 23.0], [5.356, 8.028, 23.427], [1.854, -1.022, 21.912], [7.104, 8.355, 21.608], [0.218, -0.51, 17.439], [5.514, -0.821, 19.855], [3.602, 8.359, 21.615], [1.528, 8.422, 17.623], [0.104, 1.635, 23.019], [2.436, 3.167, 18.037], [8.855, 5.585, 23.367], [9.899, 3.16, 16.989], [8.854, 4.216, 21.899], [1.854, 4.222, 21.904], [3.809, -0.237, 19.044], [6.95, 8.443, 17.908], [5.357, 2.782, 23.438], [3.114, 1.521, 18.747], [4.044, 2.607, 16.401], [5.352, 5.588, 23.365], [0.106, 0.387, 21.432], [7.104, 1.633, 23.015], [5.053, 7.085, 19.503], [8.821, -0.552, 19.736], [8.853, 8.025, 23.425], [3.7, 6.243, 14.325], [9.722, 0.175, 15.846], [8.856, 9.472, 21.908], [7.002, 5.523, 18.372], [7.102, 5.629, 21.411], [4.388, 4.744, 15.688], [7.632, 5.298, 16.46], [0.357, 2.294, 18.499], [6.156, 0.984, 14.875], [1.201, 7.928, 15.689], [-0.221, 6.766, 14.702], [1.174, 0.366, 14.872], [3.196, 3.854, 14.192], [1.436, 6.808, 18.691], [6.484, 8.564, 14.262], [3.542, 5.816, 19.334], [0.132, 0.432, 19.332], [7.862, 3.248, 17.359], [8.036, 0.51, 17.006], [2.469, 2.006, 14.98], [9.072, 9.018, 14.889], [6.339, 6.511, 13.793], [9.545, 2.07, 15.422], [5.238, 8.52, 16.51], [1.934, 9.105, 14.014], [3.886, -1.121, 15.01]]}, "run_times": ["melt and quench of 2 cells with the learned potential PET-MAD, 64 runs (164 atoms): 2,241 to 4,167 s each on 4 vCPUs (AMD EPYC, Intel Xeon).", "r²SCAN relaxation, 127 runs (164 atoms): 98 to 1,196 s each on 16 vCPUs (AMD EPYC, Intel Xeon).", "HSE06 single point, 4 runs (164 atoms): 420 to 508 s each on 16 vCPUs (AMD EPYC)."]}